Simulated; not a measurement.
{"material": "amorphous Co₆₁Cr₂₆Zr₁₃", "family": "amorphous magnetic alloys rich in chromium", "design": {"base": "Co", "second": "Cr", "second_percent": 26, "third": "Zr", "third_percent": 13, "fourth": null, "fourth_percent": 0}, "nominal_atomic_percent": {"Co": 61.0, "Cr": 26.0, "Zr": 13.0}, "method": "One cell of this glass, which learned potentials quenched from the melt and DFT then relaxed. One cell's values scatter about the glass's. So fast a quench leaves more disorder than a real glass has, and the composition may really crystallise or unmix. VASP then calculated the cells in r²SCAN at one k-point, with collinear spin from a ferromagnetic start. A cell counts as relaxed if no force is over 0.15 eV/Å. A learned potential proposes how the ions follow a strain, and directions in which it slides are pinned. That can leave one cell's modulus a fifth too high. The moduli are Voigt's averages, an upper bound. Neighbours are counted within the mean of their solid-angle shells, and their means are over the atoms. The mean bond length averages each kind of bond's median. The formation energy is from the elements' crystals and molecules, whose runs had their own cutoff and k-meshes, with no correction.", "check_against_measurements": {"summary": "No magnetisation of this sort of alloy was compared with measurement. The spins were held collinear, and each calculation started from a ferromagnet. No other arrangement was tried, so this may not be even the calculation's own lowest state. A real alloy of this sort may be non-collinear, a spin glass or not ferromagnetic at all, so its magnetisation may be far lower, and its density and stiffness may differ with that. Two iron alloys with only 5% Cr came out 0.31 and 0.35 T above their measured magnetisations, and two glasses with Cr and Mo about a quarter too soft.", "properties": {}}, "caution": "Some of these results are doubtful; see the notes after them.", "atoms_in_the_cell": {"Co": 60, "Cr": 26, "Zr": 13}, "density_g_per_cm3": 7.87, "mean_coordination": 12.465, "mean_bond_length_angstrom": 2.648, "formation_energy_ev_per_atom": 0.173, "failures": ["It gave no elastic constants. The learned potential, which proposes the ions' moves, kept sliding into other minima.", "The run was lost."], "structure_from_the_learned_potential": {"cubic_cell_side_angstrom": 10.804, "positions_angstrom": {"Co": [[5.656, 4.378, 10.155], [9.887, 2.017, 2.68], [4.129, 5.432, 5.011], [3.242, 6.361, 7.303], [1.196, 2.616, 1.508], [1.882, 8.675, 7.022], [9.612, 5.431, 7.62], [10.301, 7.979, 7.078], [3.437, 4.959, 9.467], [3.515, 10.653, 3.178], [5.391, 9.405, 3.334], [10.013, 6.25, 5.329], [4.455, 0.421, 0.139], [10.141, 1.852, 5.215], [0.323, 4.026, 6.313], [1.169, 1.46, 10.028], [6.709, 7.612, 10.733], [8.789, 9.144, 0.507], [8.931, 6.704, 1.297], [4.958, 9.226, 9.764], [7.633, 2.766, 1.845], [8.118, 6.949, 3.844], [0.903, 7.409, 8.972], [9.605, 8.694, 2.766], [0.496, 3.552, 3.852], [9.672, 4.336, 1.78], [6.799, 2.146, 6.356], [6.656, 8.184, 8.265], [6.316, 9.87, 0.937], [1.58, 5.638, 4.449], [1.728, 7.325, 2.748], [1.386, 9.629, 2.838], [1.571, 1.799, 5.912], [2.21, 6.206, 0.286], [5.988, 0.892, 2.465], [7.425, 4.518, 6.727], [1.306, 1.247, 3.434], [3.788, 2.018, 1.997], [5.412, 6.954, 3.267], [2.792, 3.749, 3.326], [3.492, 1.728, 4.481], [10.623, 5.41, 10.55], [4.042, 10.291, 5.802], [0.025, 1.482, 7.686], [5.567, 6.533, 6.682], [8.438, 9.438, 7.44], [10.754, 10.276, 6.335], [4.591, 6.325, 0.45], [4.037, 1.869, 6.692], [4.344, 8.581, 7.461], [10.502, 3.537, 8.771], [8.364, 0.964, 8.387], [7.094, 1.098, 10.604], [6.541, 5.601, 4.808], [7.838, 1.646, 4.002], [2.122, 9.764, 10.256], [7.666, 10.098, 3.665], [9.096, 8.746, 5.162], [8.304, 4.724, 10.461], [2.064, 2.96, 8.089]], "Cr": [[2.634, 3.889, 5.804], [7.043, 5.699, 8.648], [3.054, 7.786, 9.382], [7.195, 8.244, 2.227], [5.764, 0.659, 4.869], [5.046, 6.723, 9.037], [1.536, 3.794, 10.442], [5.677, 2.619, 0.717], [3.703, 2.443, 9.877], [0.547, 8.262, 4.75], [10.365, 6.341, 3.095], [10.13, 10.653, 3.924], [1.105, 5.055, 1.951], [1.133, 6.377, 6.588], [7.343, 3.054, 8.95], [8.075, 6.846, 6.535], [1.89, 10.412, 5.032], [8.407, 0.312, 1.749], [3.626, 4.197, 1.033], [3.505, 5.874, 2.66], [1.293, 5.215, 8.526], [2.316, 0.477, 1.127], [8.369, 0.339, 5.94], [7.54, 9.835, 9.659], [10.751, 0.092, 1.366], [8.974, 2.889, 6.972]], "Zr": [[9.539, 2.264, 10.718], [6.389, 8.764, 5.588], [2.58, 0.199, 8.052], [8.7, 4.133, 4.324], [10.464, 10.111, 9.114], [3.37, 7.912, 4.801], [4.938, 4.044, 7.492], [9.049, 7.275, 9.411], [5.506, 3.329, 3.968], [3.821, 8.607, 1.388], [5.788, 0.372, 8.007], [6.764, 5.312, 1.702], [0.471, 8.059, 0.701]]}}, "structure_relaxed_by_dft": {"cubic_cell_side_angstrom": 10.862, "positions_angstrom": {"Co": [[5.899, 4.763, 10.223], [9.77, 1.982, 2.682], [4.139, 5.501, 5.042], [3.487, 6.397, 7.218], [0.735, 2.448, 1.434], [1.867, 8.82, 7.207], [9.981, 5.612, 7.977], [10.394, 8.154, 7.084], [3.761, 4.999, 9.436], [3.533, 10.85, 3.255], [5.319, 9.47, 3.378], [10.037, 5.954, 5.43], [4.192, 0.367, 0.201], [9.815, 2.06, 5.572], [0.199, 3.967, 6.64], [1.167, 1.38, 10.047], [6.879, 7.504, 10.63], [8.922, 9.126, 0.554], [9.03, 6.668, 1.262], [5.016, 9.376, 9.797], [7.575, 2.702, 1.64], [8.243, 6.933, 3.995], [0.816, 7.527, 9.017], [9.605, 8.659, 2.786], [0.352, 3.574, 4.035], [9.73, 4.247, 1.54], [7.195, 2.434, 6.165], [6.734, 8.35, 8.271], [6.219, 9.723, 0.906], [1.607, 5.624, 4.505], [1.68, 7.34, 2.749], [1.43, 9.614, 2.929], [1.286, 2.016, 5.812], [2.364, 6.221, 0.311], [5.696, 0.755, 2.242], [8.007, 4.83, 6.343], [1.298, 1.321, 3.38], [3.389, 2.097, 1.994], [5.466, 7.052, 3.468], [2.686, 3.6, 3.699], [3.306, 1.637, 4.781], [0.035, 5.559, 10.656], [3.991, 10.335, 5.902], [10.85, 1.747, 7.891], [5.752, 6.607, 6.571], [8.507, 9.499, 7.474], [10.599, 10.589, 6.549], [4.805, 6.658, 0.5], [4.177, 1.98, 6.786], [4.421, 8.66, 7.465], [10.834, 3.652, 9.287], [8.613, 0.967, 8.018], [6.506, 0.914, 10.542], [6.522, 5.476, 4.711], [7.769, 1.531, 3.782], [2.147, 9.632, 10.163], [7.615, 10.028, 3.597], [9.04, 8.866, 5.197], [8.613, 4.711, 10.333], [2.081, 2.867, 8.203]], "Cr": [[2.688, 4.061, 6.251], [7.289, 5.678, 8.509], [3.116, 7.672, 9.394], [7.172, 8.107, 2.165], [5.763, 0.65, 4.903], [5.214, 6.807, 8.999], [2.065, 3.622, 10.648], [5.477, 2.762, 0.726], [4.216, 2.392, 9.474], [0.422, 8.178, 4.75], [10.462, 6.153, 3.079], [10.119, 10.771, 4.019], [1.315, 4.789, 1.955], [1.193, 6.474, 6.645], [7.02, 2.877, 9.221], [8.252, 7.132, 6.682], [1.682, 10.46, 5.175], [8.142, 0.285, 1.596], [4.011, 4.405, 1.145], [3.535, 5.924, 2.765], [1.608, 5.29, 8.623], [2.038, 0.322, 1.137], [8.222, 0.241, 5.754], [7.723, 10.003, 9.759], [10.666, 10.772, 1.318], [8.861, 3.364, 7.898]], "Zr": [[9.36, 1.991, 10.618], [6.369, 8.805, 5.587], [2.749, 0.26, 8.159], [8.611, 3.968, 4.012], [10.646, 10.149, 9.174], [3.277, 8.031, 4.836], [5.332, 4.144, 7.275], [9.15, 7.414, 9.477], [5.359, 3.245, 3.789], [3.686, 8.724, 1.439], [5.968, 0.378, 7.818], [6.859, 5.323, 1.73], [0.499, 8.072, 0.709]]}}, "notes_on_the_results": {"known_limit": "This method's moduli of metallic glasses are probably too high for r²SCAN, because DFT's stresses are taken along the ions' moves that a learned potential proposes. "}, "run_times": ["melt and quench on the learned potential PET-OMat-S 1.0 (with VASP's single points, to correct its pressure), 4 runs (99 to 101 atoms): 4,273 to 6,289 s each on 16 vCPUs (AMD EPYC, Intel Xeon).", "r²SCAN relaxation in VASP, 4 runs (99 to 101 atoms): 9,326 to 19,859 s each on 16 vCPUs (AMD EPYC, Intel Xeon).", "r²SCAN elastic constants in VASP, 2 runs (99 to 101 atoms): 16,929 to 17,272 s each on 16 vCPUs (AMD EPYC).", "r²SCAN elastic constants in VASP, with no result, 2 runs: 3,200 to 21,314 s each on 16 vCPUs (Intel Xeon)."]}